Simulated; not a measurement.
{"formula": "VBO4", "space_group": "I-4", "property": "phonon spectrum", "method": {"name": "harmonic phonons by finite displacements in r²SCAN", "program": "Our DFT code for the forces and phonopy 4.13 for the interpolation, with our own scripts for the force constants and sums", "known_error": "In our tests of r²SCAN, 11 of 136 crystals with a measured structure had an imaginary mode, and in 7 crystals whose lowest mode was at 20i to 73i cm⁻¹, VASP's lay within 9 cm⁻¹ of it."}, "notes": ["The LO–TO splitting is from Born charges and ε∞ found by perturbation theory in our DFT code with r²SCAN.", "The optical frequencies at Γ are without the shift of the longitudinal modes.", "The zone's boundary is listed only where a wave doubles the cell.", "A negative frequency is an imaginary one.", "Wavevectors q are in the reciprocal axes of the conventional cell.", "The remaining notes are on the crystal's structure and ground state.", "In our tests on thirteen oxides of pentavalent V, the gap in r²SCAN was from 13% narrower than the measured one to 30% wider, and more often wider."], "caution": "Some of these results are doubtful; see the notes after them.", "structure": {"cell": {"a": 4.823, "c": 7.226}, "sites": [["V", "2a", 0, 0, 0], ["B", "2c", 0, 0.5, 0.25], ["O", "8g", 0.0997, 0.2727, 0.1342]], "relaxed_in": "r²SCAN", "starting_structure": "a calculated one from the Materials Project"}, "values": {"has_imaginary_modes": null, "highest_frequency_cm-1": 1130, "optical_frequencies_at_gamma_cm-1": [117, 117, 337, 393, 407, 453, 453, 461, 794, 794, 796, 855, 855, 862, 1068], "highest_longitudinal_frequency_at_gamma_cm-1": 1129, "frequencies_at_zone_boundary_cm-1": {"q = (0, 0, 1)": [-14, -14, 252, 255, 255, 311, 362, 362, 379, 432, 514, 763, 800, 800, 882, 882, 1109, 1127], "q = (1/2, 0, 1/2)": [39, 45, 168, 222, 256, 307, 344, 391, 432, 453, 476, 781, 812, 822, 849, 876, 1093, 1111], "q = (1/2, 1/2, 0)": [87, 96, 219, 225, 275, 288, 347, 359, 403, 448, 520, 776, 816, 828, 855, 868, 1102, 1119]}, "dispersion_cm-1": {"(ζ, 0, 0)": {"ζ = 0": [0, 0, 0, 117, 117, 337, 393, 407, 453, 461, 471, 794, 796, 845, 855, 862, 1068, 1113], "ζ = 1/4*": [31, 64, 84, 147, 159, 342, 374, 402, 440, 462, 481, 792, 796, 836, 861, 863, 1079, 1108], "ζ = 1/2": [26, 141, 157, 205, 228, 298, 354, 397, 419, 459, 488, 788, 795, 815, 868, 875, 1096, 1113], "ζ = 3/4*": [-18, 137, 221, 227, 250, 294, 353, 383, 394, 444, 503, 767, 800, 807, 877, 883, 1105, 1122], "ζ = 1": [-14, -14, 252, 255, 255, 311, 362, 362, 379, 432, 514, 763, 800, 800, 882, 882, 1109, 1127]}, "(ζ, ζ, 0)": {"ζ = 0": [0, 0, 0, 117, 117, 337, 393, 407, 453, 461, 471, 794, 796, 845, 855, 862, 1068, 1113], "ζ = 1/8*": [38, 51, 54, 130, 142, 340, 387, 402, 444, 459, 483, 792, 798, 836, 858, 864, 1075, 1112], "ζ = 1/4": [76, 79, 101, 170, 195, 339, 369, 392, 423, 451, 502, 799, 806, 820, 859, 863, 1087, 1115], "ζ = 3/8*": [83, 91, 168, 218, 245, 316, 349, 381, 403, 448, 515, 784, 812, 824, 857, 867, 1098, 1120], "ζ = 1/2": [87, 96, 219, 225, 275, 288, 347, 359, 403, 448, 520, 776, 816, 828, 855, 868, 1102, 1119]}, "(0, 0, ζ)": {"ζ = 0": [0, 0, 0, 117, 117, 337, 393, 408, 453, 453, 501, 794, 794, 843, 855, 855, 1068, 1129], "ζ = 1/4*": [14, 14, 78, 133, 133, 342, 389, 412, 444, 444, 502, 796, 796, 831, 859, 859, 1076, 1128], "ζ = 1/2": [22, 22, 146, 179, 179, 348, 379, 418, 418, 420, 505, 797, 797, 803, 869, 869, 1089, 1129], "ζ = 3/4*": [16, 16, 211, 229, 229, 334, 377, 383, 383, 428, 511, 775, 798, 798, 879, 879, 1101, 1130], "ζ = 1": [-14, -14, 252, 255, 255, 311, 362, 362, 379, 432, 514, 763, 800, 800, 882, 882, 1109, 1127]}}, "density_of_states": {"bin_width_cm-1": 100, "percent_of_modes": [8, 11, 10, 15, 15, 2, 0, 6, 21, 0, 4, 7], "percent_imaginary": 0.1}, "mean_frequency_cm-1": null, "zero_point_energy_meV_per_atom": null, "vibrational_entropy_J_per_K_mol_atoms": null, "isochoric_heat_capacity_J_per_K_mol_atoms": null}, "ground_state": {"method": "r²SCAN", "program": "our DFT code", "energy_above_hull_meV_per_atom": 17, "magnetic_order": "none"}, "notes_on_the_results": {"notes": ["The force constants are from frozen waves at 14 distinct wavevectors, on a superlattice that is at least 19 Å across. One more wave was calculated, where the interpolation was imaginary. One further wave was calculated apart, and the interpolation doesn't use it.", "It isn't settled whether any mode is imaginary. The lowest calculated mode is 14i cm⁻¹ at the zone-boundary point q = (0, 0, 1). That mode's stiffness is within the calculation's noise of zero. It has 78% of its kinetic energy on O and 18% on V. O moves furthest.", "The sums over the modes don't count as values, since they need every mode to be real, which is in doubt. With every imaginary mode taken as a real one of the same size, the sums over the zone give a mean frequency of 530 cm⁻¹, a zero-point energy of 98.5 meV per atom, and at 298 K an entropy of 15.1 and a heat capacity of 15.2 J/(K·mol of atoms). The lowest gap in the spectrum runs from 520 to 763 cm⁻¹.", "The dispersion's lines are in the reciprocal axes of the conventional cell, and run from Γ up to the wave that doubles the primitive cell. A point with * is interpolated, which is least sure for the lowest branches, and can make a real mode imaginary. At ζ = 0 the longitudinal modes have their shift for that direction. A mode with * that lies below the lowest calculated one may be the interpolation's own error. Here the interpolation may well make the lowest modes too soft.", "The remaining notes are on the crystal's structure and ground state.", "Learned potentials relaxed some other structures of this formula and put them higher, and DFT didn't calculate them, so one may still be lower."]}, "run_times": {"this_property": ["Our DFT code, r²SCAN single point, 96 runs: from 5 s (6 atoms, 256 k-points) to 2.8 min (30 atoms, 36 k-points) on 4 vCPUs, summing to 38 min.", "Our DFT code, r²SCAN single point, 104 runs: from 9 s to 26 s (both of those: 24 atoms, 64 k-points) on 16 vCPUs, summing to 25 min.", "Our DFT code, r²SCAN DFPT permittivity and Born charges with their ground state (6 atoms, 5×5×5 k-mesh, further k-points of its own for the field's response): 8 s on 4 vCPUs (Intel Xeon 6975P-C).", "phonopy, phonon spectrum and thermal properties from given force constants (6 atoms): 3 s on 4 vCPUs (AMD EPYC).", "phonopy, phonon density of states from given force constants (6 atoms): 3 s on 4 vCPUs (AMD EPYC).", "phonopy, phonon dispersion from given force constants (6 atoms): 2 s on 4 vCPUs (AMD EPYC).", "Together these used 9.2 vCPU-hours."]}}